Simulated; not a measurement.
{"series": "Capture at the levels of Mg_Si–Li_i in α-quartz SiO₂", "what_changes": "the charge", "about": "These values are gathered from the members' own records, and the series may have further members that aren't given here. A pair of members is compared in the methods that have both. The methods disagree on it if two put it in opposite orders, each by more than any stated margin, and it's otherwise too close to tell if one is within that margin. Signs are counted likewise. A percentage is null where the mean size is within the margin. Agreement between methods doesn't show that they're right.", "quantities": [{"quantity": "the level above the valence band, in eV", "methods_and_checks": ["DFT, in supercells of 120 to 224 sites, with the screened hybrid HSE06, r²SCAN with 1/ε∞ of exact exchange (DD-r²SCAN), the middle-range hybrid HISS and plain r²SCAN. Each has its own band edges and its own curves, along the line between the two charges' minima. A small v is a vacancy. HSE06's levels passed their lab check, missing 55 measured ones, mostly in Si, Ge and GaN, by 0.13 eV on average (10% of the gap), while HISS's and r²SCAN's failed it. HSE06's differences within a host missed by 0.14 eV, nearly their own mean size, its only three in oxides were about 0.4 eV too shallow, and no gate oxide or silicon nitride was checked."], "members": [{"member": "(+1/0)", "note": "Its own record has further notes.", "HSE06": 1.15, "DD-r²SCAN": 2.93, "HISS": 1.79, "r²SCAN": 0.32}, {"member": "(0/-1)", "note": "Its own record has further notes.", "HSE06": 2.0, "DD-r²SCAN": 3.86, "HISS": 2.7, "r²SCAN": 1.32}], "agreement": {"margin": 0.03, "all methods": {"on_each_member's_sign": {"agree": 2, "disagree": 0}, "on_each_pair's_order": {"disagree": 0}}, "DD-r²SCAN against HSE06": {"on_each_member's_sign": {"agree": 2, "disagree": 0}, "on_each_pair's_order": {"disagree": 0}, "mean_difference": 1.82, "mean_absolute_difference_as_percent_of_the_mean_size": 115.6, "mean_absolute_difference_in_changes_between_members_as_percent_of_their_mean_size": 9.4}, "HISS against HSE06": {"on_each_member's_sign": {"agree": 2, "disagree": 0}, "on_each_pair's_order": {"disagree": 0}, "mean_difference": 0.67, "mean_absolute_difference_as_percent_of_the_mean_size": 42.5, "mean_absolute_difference_in_changes_between_members_as_percent_of_their_mean_size": 7.1}, "r²SCAN against HSE06": {"on_each_member's_sign": {"agree": 2, "disagree": 0}, "on_each_pair's_order": {"disagree": 0}, "mean_difference": -0.755, "mean_absolute_difference_as_percent_of_the_mean_size": 47.9, "mean_absolute_difference_in_changes_between_members_as_percent_of_their_mean_size": 17.6}}}, {"quantity": "the mean of the two charges' relaxation energies, in eV", "methods_and_checks": ["DFT, in supercells of 120 to 224 sites, with the screened hybrid HSE06, r²SCAN with 1/ε∞ of exact exchange (DD-r²SCAN), the middle-range hybrid HISS and plain r²SCAN. Each has its own band edges and its own curves, along the line between the two charges' minima. A small v is a vacancy. These missed their lab check: 20 in HSE06, mostly in GaN, were too large by 0.17 eV on average (53% of their mean), as an offset and not a factor, though changes within a host were good to 28%."], "members": [{"member": "(+1/0)", "note": "Its own record has further notes.", "HSE06": 1.12, "DD-r²SCAN": 1.56, "HISS": 1.52, "r²SCAN": 0.62}, {"member": "(0/-1)", "note": "Its own record has further notes.", "HSE06": 1.23, "DD-r²SCAN": 1.58, "HISS": 1.53, "r²SCAN": 0.71}], "agreement": {"margin": 0.03, "all methods": {"on_each_member's_sign": {"agree": 2, "disagree": 0}, "on_each_pair's_order": {"agree": 0, "disagree": 0}}, "DD-r²SCAN against HSE06": {"on_each_member's_sign": {"agree": 2, "disagree": 0}, "on_each_pair's_order": {"agree": 0, "disagree": 0}, "mean_difference": 0.395, "mean_absolute_difference_as_percent_of_the_mean_size": 33.6, "mean_absolute_difference_in_changes_between_members_as_percent_of_their_mean_size": 81.8}, "HISS against HSE06": {"on_each_member's_sign": {"agree": 2, "disagree": 0}, "on_each_pair's_order": {"agree": 0, "disagree": 0}, "mean_difference": 0.35, "mean_absolute_difference_as_percent_of_the_mean_size": 29.8, "mean_absolute_difference_in_changes_between_members_as_percent_of_their_mean_size": 90.9}, "r²SCAN against HSE06": {"on_each_member's_sign": {"agree": 2, "disagree": 0}, "on_each_pair's_order": {"disagree": 0}, "mean_difference": -0.51, "mean_absolute_difference_as_percent_of_the_mean_size": 43.4, "mean_absolute_difference_in_changes_between_members_as_percent_of_their_mean_size": 18.2}}}, {"quantity": "the classical barrier to capturing a hole, in eV, where the level is in the gap and the curves give one under 2.5", "methods_and_checks": ["DFT, in supercells of 120 to 224 sites, with the screened hybrid HSE06, r²SCAN with 1/ε∞ of exact exchange (DD-r²SCAN), the middle-range hybrid HISS and plain r²SCAN. Each has its own band edges and its own curves, along the line between the two charges' minima. A small v is a vacancy. These missed their lab check: half of 16 in HSE06 were 0.12 to 2.3 eV where the measured activation energy is under 0.09, so a high one doesn't show that the real capture is slow."], "members": [{"member": "(+1/0)", "note": "Its own record has further notes. HSE06's, DD-r²SCAN's and HISS's rest on an extended curve.", "HSE06": 0.0, "HISS": 0.02, "r²SCAN": 0.03}, {"member": "(0/-1)", "note": "Its own record has further notes. HSE06's is not found, as the level stops moving. DD-r²SCAN's, HISS's and r²SCAN's rest on an extended curve. In HSE06 the carrier moves to other atoms on the way to the valence band, and the curves follow it."}]}]}